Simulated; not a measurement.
{"material": "amorphous SiO₂/largely crystalline HfO₂ with an oxide layer of 50% Ag and 50% Ge", "family": "dipole layers between amorphous silica and largely crystalline hafnia", "design": {"dopant": "Ag", "codopant": "Ge", "share": 50}, "added_cations_1e14_per_cm2": {"Ag": 3.63, "Ge": 3.63}, "method": "Learned potentials made this structure. NEP89 quenched the two films, and PET-MAD relaxed them, and then, with every mass set to 25 u, melted the middle of the stack at 5000 K, held it at 3200 K for 4.5 ps, cooled it to 1400 K in 9 ps and then to 100 K, and relaxed it. r²SCAN at 500 eV (PAW, Γ point, dipole correction) then relaxed it for up to 12 steps, towards 0.12 eV/Å. Atoms tagged 0 stayed where the potentials put them, and those tagged 2 moved as one body. The undoped stacks' and crystalline oxides' values were calculated beforehand in the DFT code, with the same PAW files. A threshold shift is the vacuum step of a blank, which is the same stack with a layer of HfO₂, less this stack's.", "check_against_measurements": "This method missed its check: for six elements, differences between mean shifts were 0.32 V off, where 0.25 was allowed and predicting no change gives 0.44. That supports a large change's direction, and not its size. The other quantities are unchecked. No measured shift was compared for Ag. No measured shift was compared for Ge.", "limits": "There is no silicon channel, gate metal or fixed charge, and the layer was put at the interface by hand. The potentials have no explicit long-range electrostatics. PET-MAD's energies favour large dipoles more than r²SCAN's do, so it probably exaggerates differences between layers. The slab's free faces can set its gap. The melt's height is fixed by an assumed volume for each oxide, which the added thickness mostly repeats.", "note": "This is one small glass. Its step scatters from glass to glass by 0.6 to 1.2 V, depending on the layer, so only the mean of many is a prediction. A state's shares are as the DFT code divides it among the atoms, and another division would give other shares.", "zero_of_the_shifts": "The blank only adds HfO₂ to HfO₂, which should shift nothing, yet its vacuum step lies 0.26 ± 0.05 V from that of the stack with no layer, for an unknown cause. So the zero of these shifts is unsure by about that much, and those from the blank were mostly more negative than the measured ones.", "threshold_shift_of_all_cells_V": {"mean": -0.768, "standard_error": 0.079, "cells": 123, "mean_from_the_stack_with_no_layer": -0.512}, "r2SCAN": {"vacuum_step_hafnia_less_silica_eV": -0.853, "slab_gap_eV": 3.09, "highest_filled_state_shares": {"O": 0.49, "Si": 0.03, "Hf": 0.0, "Ag": 0.48, "Ge": 0.0}, "lowest_empty_state_shares": {"O": 0.52, "Si": 0.06, "Hf": 0.04, "Ag": 0.33, "Ge": 0.07}, "threshold_shift_V": -0.609, "largest_force_left_eV_per_angstrom": 0.112, "dopants": {"Ag": {"effective_coordination_number": 3.13, "oxygen_bond_angstrom": 2.361, "share_of_its_oxygens_on_Si": 0.54, "share_of_its_oxygens_on_Hf": 0.46}, "Ge": {"effective_coordination_number": 3.95, "oxygen_bond_angstrom": 1.764, "share_of_its_oxygens_on_Si": 0.4, "share_of_its_oxygens_on_Hf": 0.53}}, "Si_O_Si_bridges": 43, "oxygens_on_one_Si": 10, "O_O_bonds": 0}, "structure_from_the_learned_potentials": {"cell_angstrom": [10.5, 10.5, 29.0], "elements": "O Si O O O O O O O O O O O Si Si Si O O Si Si O O O O Si Si O Si Si O Si O Si O O O O Si O Si Si O O O Si O O O O O Si O O O O O O O Si O Si O Si O O Si Si Si Si O O O Hf O O Hf Hf O O O O O O O O O O O O Hf O O O Hf O Hf O O O O O O Hf O Hf O O Hf Hf Hf O O Hf O O O Hf Hf O O O O Hf O Hf Hf O Hf O Hf O Hf O O Hf Hf O O O Hf O O O Hf O O O O O O O Ag O Ag Ag Ge Ag Ge O Ge Ge O", "tags": "011001110001000011001101111100011001001110000010100101100001111000110011111211222221112122211112112122211122112122221122112121221122211222111212111111111111111111", "positions_angstrom": [[9.02, 7.674, 6.083], [8.963, 6.933, 11.678], [4.134, 8.305, 9.82], [6.569, 7.898, 8.693], [5.704, 0.952, 7.735], [5.171, 7.498, 14.667], [7.597, 6.156, 12.116], [2.652, 1.662, 9.855], [7.184, 9.766, 6.146], [5.627, 4.313, 5.517], [6.888, 3.154, 7.402], [0.232, 1.973, 10.52], [9.786, 10.264, 6.043], [10.114, 6.482, 6.421], [3.222, 9.884, 6.364], [6.782, 3.162, 5.774], [8.07, 2.229, 10.731], [5.959, 5.994, 17.82], [4.653, 4.762, 6.783], [9.652, 3.538, 6.058], [5.666, 5.905, 10.357], [2.099, 6.964, 10.912], [3.261, 10.345, 7.916], [5.634, 2.61, 9.796], [6.147, 5.45, 11.819], [2.624, 7.946, 9.701], [1.776, 9.488, 9.857], [1.33, 5.638, 11.356], [9.175, 4.836, 8.68], [6.327, 1.685, 5.283], [5.993, 0.391, 6.211], [7.364, 9.848, 10.471], [6.186, 8.72, 14.392], [0.166, 2.249, 5.916], [3.303, 5.57, 6.358], [10.275, 6.063, 11.413], [5.41, 5.811, 7.749], [2.508, 6.942, 6.776], [6.325, 9.174, 12.829], [6.523, 2.478, 11.13], [7.81, 8.705, 9.399], [2.224, 7.022, 8.368], [3.272, 8.268, 6.283], [9.987, 6.098, 8.013], [8.67, 9.215, 6.574], [1.891, 0.118, 5.742], [8.714, 7.693, 10.273], [4.352, 3.371, 7.62], [6.083, 1.101, 11.895], [10.084, 5.055, 5.611], [0.534, 0.724, 6.446], [9.568, 4.207, 10.076], [1.067, 7.062, 6.064], [5.577, 10.011, 15.206], [6.375, 3.834, 11.963], [8.748, 9.251, 8.195], [8.274, 3.358, 5.202], [9.363, 3.619, 7.641], [5.638, 2.512, 8.208], [1.977, 2.46, 12.378], [7.194, 10.333, 12.047], [3.3, 5.588, 15.074], [9.487, 2.911, 10.995], [4.597, 10.316, 5.643], [0.81, 0.624, 8.075], [6.348, 6.304, 8.949], [1.724, 2.643, 10.772], [4.73, 5.946, 14.401], [2.168, 0.381, 8.965], [7.698, 5.417, 8.944], [9.33, 8.139, 12.733], [1.71, 4.257, 10.461], [0.212, 7.784, 17.57], [8.973, 8.876, 17.991], [7.311, 8.675, 20.091], [2.087, 0.761, 23.365], [2.075, 9.702, 19.5], [1.626, 7.072, 18.867], [3.836, 7.16, 23.797], [3.836, 9.967, 23.738], [7.334, 9.969, 23.745], [7.337, 1.91, 23.796], [3.836, 4.717, 23.743], [5.734, 3.348, 17.973], [0.724, 3.492, 14.954], [4.041, 6.098, 20.008], [9.076, 4.764, 21.789], [1.322, 9.454, 17.693], [9.085, 7.485, 21.982], [9.085, 0.763, 23.368], [5.584, 10.012, 21.784], [2.494, 1.101, 19.205], [9.464, 6.026, 14.22], [5.649, 9.831, 19.65], [0.246, 9.128, 20.172], [2.086, 6.012, 23.37], [8.493, 3.951, 17.983], [6.227, 8.98, 17.8], [9.075, 10.012, 21.784], [5.741, 4.861, 15.022], [7.334, 4.72, 23.751], [5.585, 4.764, 21.788], [5.587, 0.762, 23.369], [7.27, 6.039, 19.927], [5.543, 4.917, 19.646], [3.872, 8.981, 20.069], [3.836, 1.908, 23.795], [0.337, 3.348, 22.27], [2.164, 4.398, 16.157], [2.214, 5.424, 19.724], [2.084, 4.759, 21.787], [9.46, 6.595, 18.814], [3.838, 8.597, 22.267], [2.087, 2.233, 21.978], [5.586, 7.485, 21.984], [2.083, 10.008, 21.782], [6.78, 4.59, 16.619], [9.052, 4.864, 19.706], [0.334, 9.967, 23.735], [0.337, 7.16, 23.795], [2.829, 2.522, 16.491], [9.457, 1.253, 18.726], [0.337, 8.597, 22.266], [2.748, 4.42, 18.075], [7.336, 3.353, 22.272], [8.994, 10.039, 19.627], [7.338, 7.161, 23.798], [3.837, 3.348, 22.269], [0.408, 4.187, 20.051], [7.675, 2.192, 18.525], [0.338, 1.908, 23.794], [9.085, 6.014, 23.373], [5.588, 2.235, 21.984], [7.365, 3.462, 20.179], [7.54, 7.29, 18.346], [5.587, 6.013, 23.373], [9.086, 2.236, 21.981], [0.335, 4.718, 23.741], [7.252, 1.189, 16.757], [3.691, 2.416, 18.321], [4.014, 3.411, 20.1], [2.086, 7.482, 21.98], [8.375, 3.787, 15.457], [7.336, 8.602, 22.27], [7.146, 0.688, 19.766], [0.435, 5.518, 16.639], [10.437, 8.222, 15.594], [4.887, 0.609, 18.056], [9.788, 3.315, 12.547], [7.668, 8.397, 14.966], [1.622, 5.131, 12.875], [4.648, 10.134, 10.695], [8.531, 0.317, 12.751], [10.365, 9.966, 11.386], [8.452, 1.825, 14.394], [6.032, 10.464, 16.81], [0.789, 1.327, 17.304], [9.451, 5.139, 15.737], [8.173, 6.182, 16.568], [0.895, 3.578, 13.26], [9.238, 7.766, 14.471], [4.911, 5.812, 12.786]]}, "structure_after_r2SCAN": {"cell_angstrom": [10.5, 10.5, 29.0], "elements": "O Si O O O O O O O O O O O Si Si Si O O Si Si O O O O Si Si O Si Si O Si O Si O O O O Si O Si Si O O O Si O O O O O Si O O O O O O O Si O Si O Si O O Si Si Si Si O O O Hf O O Hf Hf O O O O O O O O O O O O Hf O O O Hf O Hf O O O O O O Hf O Hf O O Hf Hf Hf O O Hf O O O Hf Hf O O O O Hf O Hf Hf O Hf O Hf O Hf O O Hf Hf O O O Hf O O O Hf O O O O O O O Ag O Ag Ag Ge Ag Ge O Ge Ge O", "tags": "011001110001000011001101111100011001001110000010100101100001111000110011111211222221112122211112112122211122112122221122112121221122211222111212111111111111111111", "positions_angstrom": [[9.02, 7.674, 6.083], [9.119, 6.939, 11.69], [4.178, 8.359, 9.716], [6.569, 7.898, 8.693], [5.704, 0.952, 7.735], [5.483, 7.518, 14.81], [7.789, 6.103, 12.132], [2.709, 1.666, 9.807], [7.184, 9.766, 6.146], [5.627, 4.313, 5.517], [6.888, 3.154, 7.402], [0.328, 2.025, 10.517], [9.786, 10.264, 6.043], [10.114, 6.482, 6.421], [3.222, 9.884, 6.364], [6.782, 3.162, 5.774], [8.191, 2.25, 10.793], [6.539, 5.967, 17.996], [4.653, 4.762, 6.783], [9.652, 3.538, 6.058], [5.748, 5.944, 10.412], [2.256, 6.993, 10.911], [3.261, 10.345, 7.916], [5.729, 2.589, 9.798], [6.312, 5.456, 11.846], [2.667, 7.972, 9.673], [1.803, 9.493, 9.858], [1.482, 5.663, 11.332], [9.175, 4.836, 8.68], [6.327, 1.685, 5.283], [5.993, 0.391, 6.211], [7.403, 9.834, 10.489], [6.53, 8.708, 14.505], [0.166, 2.249, 5.916], [3.303, 5.57, 6.358], [10.43, 6.089, 11.359], [5.41, 5.811, 7.749], [2.508, 6.942, 6.776], [6.546, 9.176, 12.935], [6.628, 2.47, 11.135], [7.836, 8.684, 9.413], [2.224, 7.022, 8.368], [3.272, 8.268, 6.283], [9.987, 6.098, 8.013], [8.67, 9.215, 6.574], [1.891, 0.118, 5.742], [8.765, 7.704, 10.305], [4.352, 3.371, 7.62], [6.203, 1.092, 11.916], [10.084, 5.055, 5.611], [0.534, 0.724, 6.446], [9.602, 4.24, 10.082], [1.067, 7.062, 6.064], [6.029, 10.012, 15.365], [6.457, 3.83, 11.953], [8.748, 9.251, 8.195], [8.274, 3.358, 5.202], [9.363, 3.619, 7.641], [5.638, 2.512, 8.208], [2.152, 2.486, 12.328], [7.325, 10.335, 12.075], [3.711, 5.481, 15.185], [9.603, 2.962, 11.037], [4.597, 10.316, 5.643], [0.81, 0.624, 8.075], [6.348, 6.304, 8.949], [1.827, 2.673, 10.742], [5.117, 5.951, 14.536], [2.168, 0.381, 8.965], [7.698, 5.417, 8.944], [9.547, 8.07, 12.797], [1.815, 4.284, 10.42], [0.775, 7.723, 17.634], [9.59, 8.835, 18.137], [7.93, 8.649, 20.223], [2.721, 0.725, 23.498], [2.697, 9.608, 19.596], [2.193, 6.997, 18.965], [4.47, 7.124, 23.93], [4.47, 9.931, 23.87], [7.969, 9.933, 23.878], [7.972, 1.874, 23.928], [4.471, 4.682, 23.876], [6.304, 3.3, 18.07], [1.151, 3.462, 14.966], [4.63, 6.008, 20.134], [9.711, 4.728, 21.922], [1.94, 9.35, 17.778], [9.719, 7.45, 22.114], [9.72, 0.728, 23.5], [6.219, 9.976, 21.917], [3.086, 1.014, 19.302], [9.875, 5.94, 14.295], [6.273, 9.818, 19.794], [0.875, 9.111, 20.296], [2.721, 5.976, 23.502], [9.072, 3.935, 18.086], [6.839, 8.945, 17.935], [9.71, 9.977, 21.916], [6.218, 4.951, 15.15], [7.968, 4.684, 23.884], [6.22, 4.728, 21.921], [6.222, 0.727, 23.502], [7.885, 5.996, 20.079], [6.15, 4.86, 19.787], [4.506, 8.938, 20.201], [4.47, 1.872, 23.928], [0.971, 3.313, 22.402], [2.612, 4.263, 16.255], [2.802, 5.36, 19.828], [2.718, 4.724, 21.92], [10.047, 6.538, 18.909], [4.472, 8.562, 22.399], [2.721, 2.197, 22.111], [6.221, 7.449, 22.117], [2.718, 9.973, 21.915], [7.273, 4.591, 16.73], [9.652, 4.816, 19.826], [0.968, 9.932, 23.868], [0.971, 7.124, 23.928], [3.304, 2.404, 16.609], [10.066, 1.208, 18.83], [0.971, 8.561, 22.398], [3.278, 4.335, 18.165], [7.971, 3.318, 22.405], [9.612, 10.008, 19.761], [7.972, 7.126, 23.931], [4.471, 3.313, 22.402], [1.016, 4.144, 20.174], [8.291, 2.154, 18.61], [0.972, 1.873, 23.927], [9.719, 5.978, 23.505], [6.223, 2.2, 22.116], [7.996, 3.41, 20.295], [8.136, 7.249, 18.504], [6.222, 5.977, 23.506], [9.721, 2.201, 22.114], [0.969, 4.682, 23.873], [7.837, 1.122, 16.864], [4.244, 2.368, 18.433], [4.619, 3.338, 20.212], [2.72, 7.447, 22.113], [8.828, 3.74, 15.57], [7.97, 8.566, 22.402], [7.768, 0.665, 19.873], [0.937, 5.451, 16.717], [10.803, 8.153, 15.659], [5.484, 0.574, 18.199], [10.0, 3.366, 12.572], [8.016, 8.317, 15.019], [1.829, 5.172, 12.84], [4.774, 10.096, 10.697], [8.694, 0.323, 12.717], [10.484, 9.985, 11.444], [8.728, 1.807, 14.412], [6.605, 10.412, 16.946], [1.367, 1.199, 17.36], [9.938, 5.08, 15.837], [8.703, 6.162, 16.673], [1.136, 3.619, 13.269], [9.59, 7.667, 14.548], [5.18, 5.841, 12.916]]}, "run_times": ["melt and quench of 2 cells with the learned potential PET-MAD, 64 runs (162 atoms): 2,078 to 6,622 s each on 4 vCPUs (AMD EPYC, Intel Xeon).", "r²SCAN relaxation, 127 runs (162 atoms): 109 to 910 s each on 16 vCPUs (AMD EPYC, Intel Xeon).", "HSE06 single point, 3 runs (162 atoms): 580 to 706 s each on 16 vCPUs (AMD EPYC)."]}